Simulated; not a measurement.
{"formula": "LaCuSb2", "space_group": "P4/nmm", "property": "orbital make-up of the electronic states", "method": {"name": "r²SCAN+rVV10, with Löwdin's projections of the states", "program": "our DFT code", "known_error": "In our tests on 61 crystals, our DFT code and VASP agreed within 0.05 eV on a centre and 1 point on a share nine times in ten, but another choice of orbitals often changes a share by 10 to 60% of itself, and typically moves a centre by 0.1 eV, or by 0.3 for an early metal's d and 0.7 for a metal's p."}, "notes": ["Our DFT code projects the states on free atoms' orbitals, made orthogonal by Löwdin's method, and our own script averages over energy, so counts and shares are approximate.", "A shell's centre is the mean energy of the middle 80% of its filled states, over all its element's atoms, and its marks are the means around their 10% and 90% points. Its count includes its share of the bonds, so a formally empty shell has one too.", "Energies are from the Fermi level, and states are counted down to −12 eV, or −17 for La 5d, Sb 5s and Sb 5p. A shell may have gaps between its marks, so its centre is a mean and needn't be a level. Weight in a distant band can pull a mark far out, and the centre too.", "Densities of states are of both spins, and are converged to about 5%, except beside narrow peaks and in dips. Those at the Fermi level are averaged over about 0.1 eV, so beside a steep edge they take in its tail.", "The rest of the states lies in shells that aren't named, such as most elements' outer s, or in no orbital, as between the atoms. Most metals' empty p shells aren't projected on, so their neighbours' counts and shares take in part of that weight.", "The d shell of La is wide enough to take in part of the neighbours' states, so its weight in the filled states and at the Fermi level can be too high.", "The f shell of La is empty in the free atom, so its count is mixed in from other states, and its weight in the filled states and at the Fermi level depends much on the projection.", "These states are calculated without spin–orbit coupling, which would split Sb 5p."], "structure": {"origin_choice": 2, "cell": {"a": 4.365, "c": 10.387}, "sites": [["La", "2c", 0.25, 0.25, 0.2501], ["Cu", "2a", 0.75, 0.25, 0], ["Sb", "2b", 0.75, 0.25, 0.5], ["Sb", "2c", 0.25, 0.25, 0.856]], "relaxed_in": "r²SCAN+rVV10", "starting_structure": "a calculated one from the Materials Project"}, "values": {"filled_shells": {"La 5d": {"electrons_per_atom": 2.3, "centre_eV": -2.66, "lower_mark_eV": null, "upper_mark_eV": -0.7}, "La 4f": {"electrons_per_atom": 0.2, "centre_eV": -1.52, "lower_mark_eV": -4.9, "upper_mark_eV": -0.2}, "Cu 3d": {"electrons_per_atom": 9.8, "centre_eV": -3.06, "lower_mark_eV": -3.9, "upper_mark_eV": -1.9}, "Sb 5s": {"electrons_per_atom": 1.6, "centre_eV": -9.37, "lower_mark_eV": -10.8, "upper_mark_eV": -5.1}, "Sb 5p": {"electrons_per_atom": 3.6, "centre_eV": -2.78, "lower_mark_eV": -5.4, "upper_mark_eV": -0.8}}, "states_at_the_fermi_level_per_eV_per_atom": 0.36, "mean_states_per_eV_per_atom_in_ranges_from_the_fermi_level": {"−1.5 to 0 eV": 0.55, "−0.3 to 0 eV": 0.35, "0 to 0.3 eV": 0.22, "0 to 1.5 eV": 0.23}, "shares_at_the_fermi_level_percent": {"Sb 5p": 56, "La 5d": 19, "Cu 3d": 8, "La 4f": 8, "Sb 5s": 4, "the rest": 5}, "states_at_the_fermi_level_per_eV_per_atom_of_its_element": {"La 5d": 0.27, "La 4f": 0.11, "Cu 3d": 0.12, "Sb 5s": 0.027, "Sb 5p": 0.41}}, "ground_state": {"method": "r²SCAN+rVV10", "program": "our DFT code", "energy_above_hull_meV_per_atom": 0, "magnetic_order": "none"}, "notes_on_the_results": {"notes": ["Part of La 5d lies far down, among the s bands, which pull its lower mark down to −8.1 eV, so that isn't given as a value.", "Within 1.5 eV of the Fermi level the density of states, per eV and atom and averaged over about 0.1 eV, is highest (0.93) at the lower end of that range. Within 1.5 eV of the Fermi level it is lowest (0.16) at +0.45 eV."]}, "run_times": {"this_property": ["Our DFT code, r²SCAN+rVV10 single point with density of states (8 atoms, 256 k-points, 1,575-point k-mesh for the density of states): 13 s on 16 vCPUs (AMD EPYC)."]}}